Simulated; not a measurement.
{"formula": "Zn2Ti3O8", "space_group": "C2/m", "property": "relaxed structure and formation energy", "method": {"name": "r²SCAN", "program": "dft", "known_error": "On oxides and halides in our tests, it missed measured formation enthalpies by 0.07 eV per atom and volumes by 1% on average. Its competing phases and elements may have used any of our builds. Put on one zero, their energies agreed within 0.13 meV per atom in nine of ten, but about one magnetic run in fifty ended in another state."}, "notes": ["A learned potential took the relaxation's first steps, and DFT finished it. No distortion of lower symmetry was looked for, except any that an order of spins or orbitals brings, so the crystal may be unstable against one.", "The hull is built from a list of measured and predicted phases of these elements, in the same method. Most of those were relaxed by a learned potential and then loosely by DFT, which in a few left the potential's cell as it was.", "In our tests the cohesive energies of 22 transition metals missed by 0.4 eV per atom on average, and a compound carries its elements' errors in proportion.", "A label such as Ti1 counts that element's sites, in the structure's order.", "The formation energy is relative to hcp Zn, ω-Ti (lower in r²SCAN than its usual form) and O₂ molecules.", "The gap in r²SCAN is typically 20 to 30% too narrow, by our tests."], "structure": {"cell": {"a": 10.193, "b": 5.997, "c": 5.074, "beta": 111.5}, "sites": [["Zn", "4i", 0.3157, 0, 0.846], ["Ti", "2a", 0, 0, 0], ["Ti", "4h", 0, 0.2661, 0.5], ["O", "4i", 0.1112, 0, 0.7495], ["O", "4i", 0.3898, 0, 0.2744], ["O", "8j", 0.1062, 0.2319, 0.2573]], "relaxed_in": "r²SCAN", "before_relaxation": {"source": "a calculated one from the Alexandria database", "space_group": "C2/m", "cell": {"a": 10.349, "b": 6.057, "c": 5.125, "beta": 111.19}, "sites": [["Zn", "4i", 0.3151, 0, 0.8463], ["Ti", "2a", 0, 0, 0], ["Ti", "4h", 0, 0.2663, 0.5], ["O", "4i", 0.1109, 0, 0.7492], ["O", "4i", 0.3908, 0, 0.2762], ["O", "8j", 0.1053, 0.2314, 0.2564]]}}, "values": {"formation_energy_eV_per_atom": -2.775, "energy_above_hull_meV_per_atom": 47, "cohesive_energy_eV_per_atom": 5.83, "band_gap_eV": 2.72, "gap_is_direct": false, "least_direct_gap_eV": 2.84, "density_g_per_cm3": 4.63, "volume_Å3_per_atom": 11.1, "magnetic_order": "none", "dimensions_of_bonding": 3, "is_polar": false, "nearest_neighbours_Å": {"Ti–O": 1.9, "Zn–O": 1.95}, "neighbours": {"Zn": "4 O (2 at 1.95, 1 at 1.96 and 1 at 2.02 Å) [ZnO₄ tetrahedron, angles 102 to 116°]", "Ti1": "6 O (4 at 1.94 and 2 at 1.99 Å) [TiO₆ octahedron, angles 83 to 97°]", "Ti2": "6 O (2 at 1.90, 2 at 1.93 and 2 at 2.09 Å) [TiO₆ octahedron, uneven bonds, angles 81 to 97°]", "O1": "1 Zn at 1.96 Å and 3 Ti (1 at 1.99 and 2 at 2.09 Å)", "O2": "2 Ti at 1.90 Å and 1 Zn at 2.02 Å", "O3": "2 Ti at 1.93 and 1.94 Å and 1 Zn at 1.95 Å"}, "shortest_distances_of_other_pairs_Å": {"Ti–Ti": 2.81, "Zn–Ti": 3.32, "Zn–Zn": 3.5}, "lowest_mixture_of_other_formulas": [{"formula": "ZnTiO3", "space_group": "R-3", "share_of_atoms": 0.769, "formation_energy_eV_per_atom": -2.655, "structure_is_from": "the Materials Project"}, {"formula": "TiO2", "space_group": "I4_1/amd", "share_of_atoms": 0.231, "formation_energy_eV_per_atom": -3.326, "structure_is_from": "the Materials Project"}], "energy_above_that_mixture_meV_per_atom": 35}, "measured": ["Measured on ZnTi1.5O4 (alloy, spinel, Fd-3m): density 4.52 g/cm³ (X-ray density)."], "notes_on_the_results": {"notes": ["Through its 4 O, Zn shares corners with 9 Ti. Through its 6 O, each Ti shares edges with 4 Ti, and corners with 6 Zn.", "The crystal lies 47 meV per atom above another structure of this formula, one from the Materials Project in space group P4_332. That structure has a formation energy of −2.822 eV per atom and 11.3 Å³ per atom, and is listed with 52 atoms in its primitive cell. On its own mesh of k-points, that structure's gap is 3.1 eV in r²SCAN.", "The TiO₂ in the mixture lies 14 meV per atom below its usual form, which is in space group P4_2/mnm (COD 9001681).", "No moments survive from a start with parallel spins.", "The band gap is indirect, from a point near k = (0, 0.39, 0) to Γ. The least direct gap lies at Γ. Here k is in the reciprocal axes of the conventional cell."]}, "run_times": {"relaxation_and_ground_state": ["The learned potential PET-MAD, first guess at the structure, which DFT may not use (13 atoms): 14 s on 4 vCPUs (Intel Xeon).", "r²SCAN single point, 2 runs (13 atoms): 9 s (288 k-points) and 11 s (64 k-points, spin-polarised) on 4 vCPUs (AMD EPYC).", "r²SCAN relaxation (13 atoms, 64 k-points, 6 steps): 12 s on 4 vCPUs (AMD EPYC).", "r²SCAN single point with band energies (13 atoms, 64 k-points, bands at 112 k-points): 7 s on 16 vCPUs (AMD EPYC).", "r²SCAN single point with band energies (13 atoms, 64 k-points, bands at 15 k-points): 8 s on 4 vCPUs (AMD EPYC).", "Together these used 5.5 vCPU-minutes."]}}